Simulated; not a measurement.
{"step": "Ti(NH)Br2* → Ti(NH)Br* + Br*", "face": "TiN(100)", "about": "Part of a network of reactions for the thermal atomic layer deposition of TiN on itself. The slab was cut from the crystal at rev-vdW-DF2's lattice (a = 4.230 Å), and is 6.4 Å thick, with its lowest 50% of atoms held and N and Ti outermost. In rev-vdW-DF2 it had the lowest surface energy of 6 endings with the film's own formula, of 6 low-index faces that aren't polar, each in its smallest cell. In rev-vdW-DF2's tests of this slab with Cl, CO and an adatom, a finer k-mesh than the energies' moved an energy of adsorption by up to 0.03 eV (1.4%), a wider cell (where the site was the same) by 0.010 eV (0.5%), and more held layers by 0.12 eV (6.2%), where the percentages are of those energies' mean size. Its low work function can bring the program's warning of density in the vacuum, but 7.5 Å more vacuum moved the energies of NH₃, NH₂ and Br by under 0.001 eV (0.1% of their binding). Vibrations are taken on a rigid slab, so by the reduced mass the stretch of a bond to one of its N, other than H's, can be a quarter or more too low.", "method": "Plane-wave PAW DFT in our DFT code. rev-vdW-DF2 made the structures and vibrations, from starts that learned potentials proposed, and r²SCAN+rVV10, optB88-vdW and RPBE are single points on those structures. optB88-vdW is close kin to rev-vdW-DF2, so their agreement shows little, and RPBE has no dispersion, so it binds large fragments too weakly. A star marks what is adsorbed. Each fragment is alone in its cell on a clean face, where a film that grows is crowded and rough. Energies are electronic, with no zero-point energy unless they say so. The slab is Ti48N48, with its lowest 48 atoms held, in a cell of 1.07 nm² by 22.5 Å, with a dipole correction. Its k-mesh is 2×2 shifted for structures and 3×3 for energies, which are extrapolated from a Gaussian smearing of 0.2 eV. Each energy had a search for lower electronic states. rev-vdW-DF2's also tested for a magnet, and the other methods have spin only where it found one. Wavenumbers are with the slab held still, so by the reduced mass the stretch of a bond to one of its atoms is too low, by up to about half where that atom is much the lighter. Reactants and products are each at their lowest found, and apart, from runs that aren't among those timed here. Atoms count as bonded within 1.22 times the sum of their covalent radii plus 0.1 Å, and hollows of different stacking aren't told apart.", "search": "The learned potential PET-MAD began 18 scans and 40 guesses with the bonds half made, and refined the lowest, which it also tried at 24 other places. Another learned potential climbed from 32 copies of the lowest tops. DFT tried 3 of the lowest paths, and a lower one may exist. Moves between sites and conformers are taken to be faster than the step. One calculator jumped between all these structures, which is the likely cause of any warning on its trajectory's energy.", "known_errors": ["Against 15 barriers of small molecules on Ru, Rh, Ir and NiAl, derived from measurements (three are those of functionals that match molecular beams, one of them RPBE), the mean absolute error was 0.41 eV (46% of the mean size) in rev-vdW-DF2, 0.50 (55%) in r²SCAN+rVV10, 0.35 (39%) in optB88-vdW and 0.16 (18%) in RPBE. On average rev-vdW-DF2 put the 7 from the gas 0.56 eV (77%) too low, the 5 splittings on the surface 0.29 eV (31%) too low and the 3 recombinations 0.28 eV (22%) too high. In rev-vdW-DF2, 29 differences between them of over 0.2 eV (0.87 on average) were 58% off, and 86% had the right sign. So rev-vdW-DF2 missed our pass mark (0.2 eV and 25%, with differences under 50% off and 85% right in sign). RPBE met it. Trends between faces are barely tested. No measured case had a halogen, a precursor or a large ligand, or was on Mo or a silicide.", "In all 26 whole reactions that were checked against tabulated enthalpies (of metal halides, carbonyls and RuO₄), all four methods put the way from the gaseous precursor to the film too far uphill, by a mean 1.6 to 1.9 eV a molecule (47% to 57% of the mean size). Their spread doesn't show this error, and how it's shared among the steps is unknown.", "A random 162 steps were searched again on PET-MAD alone, about three times as hard and from another seed. In rev-vdW-DF2 its top was over 0.1 eV lower (about 14% of a typical barrier) in 24, and that much higher in 11. Only 10 of the lower ones were converged saddles that lead to the products, and those were at most 0.5 eV lower.", "As a test of the program alone, VASP made r²SCAN+rVV10 single points on the same structures for 1099 steps of smaller fragments without spin. Its barriers differed from our DFT code's by a mean 0.004 eV (0.6% of their mean size), and by at most 0.03."], "outcome": "The top is a saddle that was converged on DFT's forces, with a negative curvature along its mode. DFT relaxations from its two sides gave the structures before and after it. Those could stop at 0.05 eV/Å, so either may be a shelf and no true minimum.", "top_above_the_reactants_eV": {"rev-vdW-DF2": 1.04, "r²SCAN+rVV10": 0.92, "optB88-vdW": 1.0, "RPBE": 1.01, "range": "0.12 eV, 12% of their mean size (0.12 eV without RPBE)"}, "reaction_energy_eV": {"rev-vdW-DF2": 0.89, "r²SCAN+rVV10": 0.78, "optB88-vdW": 0.84, "RPBE": 0.77, "range": "0.12 eV, 15% of their mean size (0.11 eV without RPBE)", "signs": "agree"}, "rates": {"about": "By transition-state theory, at kT/h over the highest in free energy of the top and the two sides, with no tunnelling, diffusion or count of equivalent paths. Where two fragments meet, a constant is per site, and is to be multiplied by both coverages. The adsorbate's atoms vibrate harmonically on a rigid slab, with imaginary modes and those under 50 cm⁻¹ raised to that, which understates the entropy of what is loosely bound.", "°C": [200, 300, 400], "forward": {"rev-vdW-DF2_zero_point_change_to_the_top_eV": -0.01, "rev-vdW-DF2_prefactor_over_the_top_at_300_°C_per_s": "3.7e+12", "log10_rate_constant_per_s": {"rev-vdW-DF2": [1.6, 3.5, 4.9], "r²SCAN+rVV10": [2.8, 4.6, 5.8], "optB88-vdW": [2.0, 3.9, 5.2], "RPBE": [1.9, 3.8, 5.1], "range": [1.2, 1.1, 0.9], "range_without_RPBE": [1.2, 1.1, 0.9]}}, "backward": {"rev-vdW-DF2_zero_point_change_to_the_top_eV": 0.0, "rev-vdW-DF2_prefactor_over_the_top_at_300_°C_per_s": "1.3e+12", "log10_rate_constant_per_s": {"rev-vdW-DF2": [10.6, 10.8, 11.0], "r²SCAN+rVV10": [10.6, 10.9, 11.1], "optB88-vdW": [10.5, 10.8, 11.0], "RPBE": [9.6, 10.1, 10.4], "range": [1.0, 0.8, 0.7], "range_without_RPBE": [0.1, 0.1, 0.1]}}}, "in_rev-vdW-DF2": {"apart": {"Ti(NH)Br2*": "Ti to 1 N and 4 Ti; Br to 1 Ti (×2); N to 1 Ti", "Ti(NH)Br*": "Ti to 1 N and 4 Ti; Br to 1 Ti; N to 1 Ti", "Br*": "Br to 1 Ti"}, "along_the_path": {"before": {"eV_against_the_top_on_the_structures_mesh": -0.89, "parting_Ti1–Br3_Å": 2.47, "bonded": "Ti to 1 N and 4 Ti; Br to 1 Ti (×2); N to 1 Ti"}, "top": {"eV_against_the_top_on_the_structures_mesh": 0.0, "parting_Ti1–Br3_Å": 3.71, "bonded": "Ti to 1 N and 4 Ti; Br to 1 Ti (×2); N to 1 Ti"}, "after": {"eV_against_the_top_on_the_structures_mesh": -0.08, "parting_Ti1–Br3_Å": 4.68, "bonded": "Ti to 1 N and 4 Ti; Br to 1 Ti (×2); N to 1 Ti"}}, "at_the_top": {"bonds_to_the_slab_Å": {"Ti1–N(s)": [1.92], "Ti1–Ti(s)": [2.8, 2.96, 3.09, 3.1], "Br2–Ti(s)": [2.84], "Br3–Ti(s)": [2.69], "N4–Ti(s)": [2.05]}, "own_bonds_Å": {"Ti1–Br2": 2.5, "Ti1–N4": 1.82, "N4–H5": 1.02}, "bader_charge_e": -0.79, "bader_charges_e": {"Ti1": 1.47, "Br2": -0.67, "Br3": -0.65, "N4": -1.31, "H5": 0.37}, "work_function_eV": {"clean": 3.17, "with_it": 4.27}, "d_band_centre_of_the_bonded_atoms_when_clean_eV": 0.79, "moment_of_the_cell_μB": 0.87, "largest_move_of_a_slab_atom_Å": 0.23, "wavenumbers_cm-1": "33i 45 66 72 75 110 129 163 231 323 409 443 576 730 3430", "structure_Å": "Ti1 0.00 0.00 1.97; Br2 -0.51 2.31 2.79; Br3 3.63 -0.53 2.48; N4 0.23 -1.81 2.09; H5 0.40 -2.59 2.73; Ti(s) -2.28 -0.31 -0.11; Ti(s) -0.54 2.27 -0.05; Ti(s) 2.08 0.53 -0.07; Ti(s) 0.32 -2.04 0.06; N(s) -0.10 0.12 0.05; Ti(s) 4.45 -1.12 -0.01"}}, "run_times": ["a search for a fragment's poses with the learned potential PET-MAD (101 atoms): 637 s on 16 vCPUs (Intel Xeon).", "a search for a step's saddles with the learned potential PET-MAD (101 atoms): 1,136 s on 16 vCPUs (Intel Xeon).", "rev-vdW-DF2 search for a saddle and its ends in our DFT code, with the learned potential PET-MAD choosing the steps, 2 runs (101 atoms): 1,189 to 1,802 s each on 16 vCPUs (AMD EPYC, Intel Xeon).", "rev-vdW-DF2 relaxation of a slab in our DFT code (96 atoms): 72 s on 16 vCPUs (Intel Xeon).", "rev-vdW-DF2 single point on a slab in our DFT code, with a search for lower electronic states, 2 runs (96 atoms): 50 to 317 s each on 16 vCPUs (AMD EPYC, Intel Xeon).", "r²SCAN+rVV10 single point on a slab in our DFT code, with a search for lower electronic states (96 atoms): 131 s on 16 vCPUs (AMD EPYC).", "optB88-vdW single point on a slab in our DFT code, with a search for lower electronic states (96 atoms): 105 s on 16 vCPUs (Intel Xeon).", "RPBE single point on a slab in our DFT code, with a search for lower electronic states (96 atoms): 47 s on 16 vCPUs (Intel Xeon).", "searches for saddles and their ends with a learned potential, and not DFT (101 atoms): 21 s on one shared H100.", "rev-vdW-DF2 single point on a slab in our DFT code, with a search for lower electronic states (101 atoms): 212 s on 32 vCPUs (Intel Xeon).", "r²SCAN+rVV10 single point on a slab in our DFT code, with a search for lower electronic states (101 atoms): 279 s on 32 vCPUs (Intel Xeon).", "optB88-vdW single point on a slab in our DFT code, with a search for lower electronic states (101 atoms): 162 s on 32 vCPUs (AMD EPYC).", "RPBE single point on a slab in our DFT code, with a search for lower electronic states (101 atoms): 146 s on 32 vCPUs (AMD EPYC).", "rev-vdW-DF2 force constants of an adsorbate by finite differences in our DFT code (101 atoms): 679 s on 16 vCPUs (AMD EPYC)."]}